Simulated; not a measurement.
{"formula": "Sr2Hf3O8", "space_group": "C2/m", "property": "shifts of the vibrations at Γ with pressure", "method": {"name": "harmonic modes at Γ, from force constants by perturbation theory in r²SCAN, in cells with 2% less and more volume, with the shape and atoms relaxed", "program": "The DFT code, with our own scripts for the modes and their slopes", "known_error": "In our tests on 14 insulators without moments, half of 62 measured slopes, all under 10 cm⁻¹ per GPa, were met within 0.4, and nine in ten within 1.1."}, "notes": ["A Grüneisen parameter is −d ln ν/d ln V, and a slope is that times the frequency over the bulk modulus, both at zero pressure and 0 K.", "In our tests, two codes' Grüneisen parameters differed by up to 0.15 for lines above 170 cm⁻¹, and mostly by up to 0.4 for those from 90 to 150, and none under 90 was compared. For a line near 90 cm⁻¹ that pressure softens fast, they were −5.9 and −4.4.", "Polar modes are taken at their transverse frequencies.", "The cell's angles change too, so the axes' changes needn't add up to the volume's.", "The values leave out spin–orbit coupling.", "The remaining notes are on the crystal's structure and ground state.", "The gap in r²SCAN is typically 20 to 30% too narrow, by our tests."], "values": {"highest_mode_slope_cm-1_per_GPa": 4.8, "highest_mode_gruneisen_parameter": 0.83, "least_gruneisen_parameter_of_modes_from_50_cm-1": -0.1, "modes": [{"frequency_cm-1": 89, "symmetry": "Bg", "allowed_in": "Raman", "gruneisen_parameter": -0.1, "slope_cm-1_per_GPa": 0.0, "kinetic_energy_and_motion": "Hf 83%"}, {"frequency_cm-1": 101, "symmetry": "Bu", "allowed_in": "infrared", "gruneisen_parameter": 0.3, "slope_cm-1_per_GPa": 0.3, "kinetic_energy_and_motion": "Hf 95%"}, {"frequency_cm-1": 113, "symmetry": "Au", "allowed_in": "infrared", "gruneisen_parameter": 1.4, "slope_cm-1_per_GPa": 1.3, "kinetic_energy_and_motion": "Hf 56%, Sr 41%"}, {"frequency_cm-1": 133, "symmetry": "Bg", "allowed_in": "Raman", "gruneisen_parameter": 1.0, "slope_cm-1_per_GPa": 1.2, "kinetic_energy_and_motion": "Hf 68%, Sr 27%"}, {"frequency_cm-1": 135, "symmetry": "Bu", "allowed_in": "infrared", "gruneisen_parameter": 2.1, "slope_cm-1_per_GPa": 2.5, "kinetic_energy_and_motion": "Sr 76%, Hf 23%"}, {"frequency_cm-1": 140, "symmetry": "Ag", "allowed_in": "Raman", "gruneisen_parameter": 1.9, "slope_cm-1_per_GPa": 2.3, "kinetic_energy_and_motion": "Sr 97%"}, {"frequency_cm-1": 144, "symmetry": "Ag", "allowed_in": "Raman", "gruneisen_parameter": 2.6, "slope_cm-1_per_GPa": 3.2, "kinetic_energy_and_motion": "Sr 92%"}, {"frequency_cm-1": 159, "symmetry": "Au", "allowed_in": "infrared", "gruneisen_parameter": 1.7, "slope_cm-1_per_GPa": 2.4, "kinetic_energy_and_motion": "Hf 60%, Sr 35%"}, {"frequency_cm-1": 169, "symmetry": "Bu", "allowed_in": "infrared", "gruneisen_parameter": 2.5, "slope_cm-1_per_GPa": 3.6, "kinetic_energy_and_motion": "Sr 73%, O 15%"}, {"frequency_cm-1": 185, "symmetry": "Bg", "allowed_in": "Raman", "gruneisen_parameter": 1.49, "slope_cm-1_per_GPa": 2.4, "kinetic_energy_and_motion": "Sr 53%, Hf 34%"}, {"frequency_cm-1": 220, "symmetry": "Bu", "allowed_in": "infrared", "gruneisen_parameter": 1.01, "slope_cm-1_per_GPa": 1.9, "kinetic_energy_and_motion": "Hf 77%, O 22%"}, {"frequency_cm-1": 226, "symmetry": "Ag", "allowed_in": "Raman", "gruneisen_parameter": 0.44, "slope_cm-1_per_GPa": 0.9, "kinetic_energy_and_motion": "O 86%"}, {"frequency_cm-1": 242, "symmetry": "Bg", "allowed_in": "Raman", "gruneisen_parameter": 1.39, "slope_cm-1_per_GPa": 2.9, "kinetic_energy_and_motion": "O 89%"}, {"frequency_cm-1": 249, "symmetry": "Ag", "allowed_in": "Raman", "gruneisen_parameter": 0.97, "slope_cm-1_per_GPa": 2.1, "kinetic_energy_and_motion": "Hf 78%, O 15%"}, {"frequency_cm-1": 272, "symmetry": "Bu", "allowed_in": "infrared", "gruneisen_parameter": 1.07, "slope_cm-1_per_GPa": 2.5, "kinetic_energy_and_motion": "O 79%, Hf 20%"}, {"frequency_cm-1": 279, "symmetry": "Au", "allowed_in": "infrared", "gruneisen_parameter": 1.58, "slope_cm-1_per_GPa": 3.8, "kinetic_energy_and_motion": "O 87%; stretches Hf–O"}, {"frequency_cm-1": 290, "symmetry": "Au", "allowed_in": "infrared", "gruneisen_parameter": 1.02, "slope_cm-1_per_GPa": 2.6, "kinetic_energy_and_motion": "O 95%"}, {"frequency_cm-1": 302, "symmetry": "Bu", "allowed_in": "infrared", "gruneisen_parameter": 0.91, "slope_cm-1_per_GPa": 2.4, "kinetic_energy_and_motion": "O 80%"}, {"frequency_cm-1": 332, "symmetry": "Bu", "allowed_in": "infrared", "gruneisen_parameter": 0.95, "slope_cm-1_per_GPa": 2.7, "kinetic_energy_and_motion": "O 91%; stretches Hf–O"}, {"frequency_cm-1": 359, "symmetry": "Bg", "allowed_in": "Raman", "gruneisen_parameter": 1.15, "slope_cm-1_per_GPa": 3.6, "kinetic_energy_and_motion": "O 97%; stretches Hf–O"}, {"frequency_cm-1": 368, "symmetry": "Ag", "allowed_in": "Raman", "gruneisen_parameter": 0.75, "slope_cm-1_per_GPa": 2.4, "kinetic_energy_and_motion": "O 99%"}, {"frequency_cm-1": 423, "symmetry": "Ag", "allowed_in": "Raman", "gruneisen_parameter": 0.85, "slope_cm-1_per_GPa": 3.1, "kinetic_energy_and_motion": "O 100%; stretches Hf–O"}, {"frequency_cm-1": 434, "symmetry": "Bu", "allowed_in": "infrared", "gruneisen_parameter": 1.13, "slope_cm-1_per_GPa": 4.3, "kinetic_energy_and_motion": "O 85%; stretches Hf–O"}, {"frequency_cm-1": 436, "symmetry": "Bg", "allowed_in": "Raman", "gruneisen_parameter": 1.25, "slope_cm-1_per_GPa": 4.7, "kinetic_energy_and_motion": "O 97%; stretches Hf–O"}, {"frequency_cm-1": 446, "symmetry": "Au", "allowed_in": "infrared", "gruneisen_parameter": 1.32, "slope_cm-1_per_GPa": 5.1, "kinetic_energy_and_motion": "O 98%; stretches Hf–O"}, {"frequency_cm-1": 462, "symmetry": "Bu", "allowed_in": "infrared", "gruneisen_parameter": 1.11, "slope_cm-1_per_GPa": 4.4, "kinetic_energy_and_motion": "O 99%; stretches Hf–O"}, {"frequency_cm-1": 464, "symmetry": "Bg", "allowed_in": "Raman", "gruneisen_parameter": 1.02, "slope_cm-1_per_GPa": 4.1, "kinetic_energy_and_motion": "O 98%; stretches Hf–O"}, {"frequency_cm-1": 481, "symmetry": "Au", "allowed_in": "infrared", "gruneisen_parameter": 1.27, "slope_cm-1_per_GPa": 5.3, "kinetic_energy_and_motion": "O 97%; stretches Hf–O"}, {"frequency_cm-1": 503, "symmetry": "Ag", "allowed_in": "Raman", "gruneisen_parameter": 1.13, "slope_cm-1_per_GPa": 4.9, "kinetic_energy_and_motion": "O 99%; stretches Hf–O"}, {"frequency_cm-1": 514, "symmetry": "Bu", "allowed_in": "infrared", "gruneisen_parameter": 1.1, "slope_cm-1_per_GPa": 4.9, "kinetic_energy_and_motion": "O 93%; stretches Hf–O"}, {"frequency_cm-1": 529, "symmetry": "Bg", "allowed_in": "Raman", "gruneisen_parameter": 1.25, "slope_cm-1_per_GPa": 5.7, "kinetic_energy_and_motion": "O 99%; stretches Hf–O"}, {"frequency_cm-1": 554, "symmetry": "Ag", "allowed_in": "Raman", "gruneisen_parameter": 0.87, "slope_cm-1_per_GPa": 4.2, "kinetic_energy_and_motion": "O 99%; stretches Hf–O"}, {"frequency_cm-1": 560, "symmetry": "Bu", "allowed_in": "infrared", "gruneisen_parameter": 1.06, "slope_cm-1_per_GPa": 5.1, "kinetic_energy_and_motion": "O 99%; stretches Hf–O"}, {"frequency_cm-1": 632, "symmetry": "Au", "allowed_in": "infrared", "gruneisen_parameter": 0.62, "slope_cm-1_per_GPa": 3.4, "kinetic_energy_and_motion": "O 99%; stretches Hf–O"}, {"frequency_cm-1": 649, "symmetry": "Ag", "allowed_in": "Raman", "gruneisen_parameter": 0.75, "slope_cm-1_per_GPa": 4.2, "kinetic_energy_and_motion": "O 99%; stretches Hf–O"}, {"frequency_cm-1": 662, "symmetry": "Ag", "allowed_in": "Raman", "gruneisen_parameter": 0.83, "slope_cm-1_per_GPa": 4.8, "kinetic_energy_and_motion": "O 100%; stretches Hf–O"}], "bulk_modulus_GPa": 115, "percent_change_of_axes_for_1_percent_of_volume": {"a": 0.5, "b": 0.24, "c": 0.23}}, "structure": {"cell": {"a": 11.859, "b": 6.515, "c": 5.451, "beta": 110.71}, "sites": [["Sr", "4i", 0.2798, 0, 0.8409], ["Hf", "2a", 0, 0, 0], ["Hf", "4h", 0, 0.2629, 0.5], ["O", "4i", 0.0961, 0, 0.4071], ["O", "4i", 0.3969, 0, 0.5445], ["O", "8j", 0.1027, 0.2169, 0.8912]], "relaxed_in": "r²SCAN", "starting_structure": "a calculated one from the Alexandria database"}, "ground_state": {"method": "r²SCAN", "program": "dft", "energy_above_hull_meV_per_atom": 69, "magnetic_order": "none"}, "notes_on_the_results": {"notes": ["A separate calculation of its harmonic spectrum, by frozen waves, found no imaginary mode at its own wavevectors."]}, "run_times": {"this_property": ["r²SCAN relaxation in a fixed cell, 7 runs (13 atoms, 216 k-points): from 9 s (1 step) to 28 s (5 steps) on 16 vCPUs (AMD EPYC), summing to 2.0 min.", "r²SCAN DFPT Γ-point phonons with their ground state, 3 runs (13 atoms, 48 k-points): 23 to 30 s each on 16 vCPUs (AMD EPYC), summing to 77 s.", "Together these used 53 vCPU-minutes."]}}